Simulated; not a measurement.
{"formula": "Ca2FeN2", "space_group": "Pnma", "property": "magnetic ordering temperature, exchange couplings and magnons", "method": {"name": "r²SCAN linear response, with a classical Monte Carlo", "program": "The DFT code and UppASD 6.0.2"}, "notes": ["The spins are turned slightly, with all the electrons free to relax, and the energy is mapped on E = −Σ J e·e over pairs of unit vectors, so a positive J favours parallel spins.", "The Curie–Weiss temperature is much rougher than an ordering temperature, and can have the wrong sign where couplings compete.", "A coupling's neighbours are the number of such pairs that an atom of its first site has, on average.", "With the same couplings, quantum spins S would have mean-field and Curie–Weiss temperatures (S + 1)/S times as large as these classical ones.", "An element's sites are numbered as they come in the structure.", "The remaining notes are on the crystal's structure and ground state.", "r²SCAN can choose the wrong magnetic order, or give one to a crystal that really has none."], "caution": "Some of these results are doubtful; see the notes after them.", "structure": {"cell": {"a": 6.488, "b": 4.857, "c": 10.064}, "sites": [["Ca", "4c", 0.0574, 0.25, 0.1879], ["Ca", "4c", 0.1502, 0.25, 0.5629], ["Fe", "4c", 0.2188, 0.25, 0.8505], ["N", "4c", 0.3016, 0.25, 0.0248], ["N", "4c", 0.4503, 0.25, 0.7302]], "relaxed_in": "r²SCAN", "starting_structure": "a calculated one from the Alexandria database"}, "values": {"neel_temperature_K": 181, "mean_field_temperature_K": 1220, "curie_weiss_temperature_K": -1220, "model_keeps_the_order": true, "magnon_bandwidth_meV": 192, "mean_spins_with_what_they_induce_μB": {"Fe": 3.41}, "chief_couplings": [{"pair": "Fe–Fe", "distance_Å": 3.82, "neighbours": 2, "spins": "opposed", "J_meV": -152.3}, {"pair": "Fe–Fe", "distance_Å": 4.86, "neighbours": 2, "spins": "opposed", "J_meV": -4.4}, {"pair": "Fe–Fe", "distance_Å": 5.32, "neighbours": 2, "spins": "half opposed", "J_meV": 2.7}]}, "ground_state": {"method": "r²SCAN", "program": "dft", "energy_above_hull_meV_per_atom": 88, "magnetic_order": "antiferromagnetic"}, "notes_on_the_results": {"notes": ["In this calculation it is an insulator. The moment on N1 (0.20 μB) counts as induced, and not as a spin. Induced moments are by Hirshfeld's partitioning.", "All of one atom's couplings add up to: Fe +316 meV. In such a sum each counts as positive where it favours this order. The model fades them out between 7 and 14 Å, and each sum is of the faded ones, though the chief couplings are given whole. In the model, parallel spins lie 316 meV per spin above this order, with the structure held.", "This order isn't quite stable in the model, but cooling it in UppASD finds nothing that is lower by a thousandth of its energy.", "In one direction its order has next to no stiffness, since its layers or chains are hardly coupled or since couplings cancel, and a lone layer or chain of such spins never quite orders. So the Monte Carlo's figure is only an estimate: the temperature at which the order spreads across the finite sample that was simulated, or across one of its layers. Whether and where the real crystal orders would depend on its anisotropy and on quantum fluctuations, which are left out.", "The magnons are from linear spin-wave theory without anisotropy, and a softer mode lies below the long waves, so no speed is given for them.", "The response is on a k-mesh of 54 points, with a smearing of 0.05 eV.", "For Cr, Mn, Fe and Ni, r²SCAN's couplings are usually too strong (judging by Alaei et al., arXiv:2504.15764). Classical spins order too low, which partly hides that in the temperature.", "The remaining notes are on the crystal's structure and ground state.", "The crystal lies 88 meV per atom above another structure of this formula, one from the Materials Project in space group C2/m.", "Without a U, the gap in r²SCAN of a compound with moments on an open d shell can be several times too narrow."]}, "run_times": {"this_property": ["r²SCAN single point (40 atoms, 24 k-points, spin-polarised, light settings): 11 s on 16 vCPUs (AMD EPYC).", "r²SCAN single point with exchange couplings (40 atoms, 54 k-points, spin-polarised): 3.8 min on 16 vCPUs (Intel Xeon).", "UppASD, classical Heisenberg Monte Carlo temperature scan with the model's ground state and spin waves (8 spins and 616 couplings per cell, supercells of some thousands of spins): 2.8 min on 2 vCPUs (AMD EPYC).", "UppASD, classical Heisenberg Monte Carlo temperature scan with the model's ground state and spin waves, repeated with runs 16 times as long (8 spins and 616 couplings per cell, supercells of some thousands of spins): 12 min on 4 vCPUs (AMD EPYC).", "Together these used 2.0 vCPU-hours."]}}